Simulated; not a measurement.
{"molecule": "IrCp(CO)(NCMe)", "what": "How (acetonitrile)(carbonyl)(cyclopentadienyl)iridium ionises, takes up an electron and breaks into ions, in the gas", "formula": "C8H8IrNO", "ligands": {"Cp": "cyclopentadienyl", "CO": "carbonyl", "NCMe": "acetonitrile"}, "about": "Each species is calculated as one molecule in vacuum, in its lowest form found. Molecules are chosen to fill series, and some have never been made.", "note": "IrCp(CO)(NCMe) has 1 further Ir–C contact at a bonding distance (2.06 Å).", "series": ["The ions of MCp(CO)(NCMe), in the gas", "The ions of IrCp(CO)L (L neutral), in the gas", "Ions by the loss of Cp from MCp(CO)(NCMe), in the gas", "Ions by the loss of Cp from IrCp(CO)L (L neutral), in the gas", "Ions by the loss of CO from MCp(CO)(NCMe), in the gas", "Ions by the loss of CO from IrCp(CO)L (L neutral), in the gas", "Ions by the loss of NCMe from MCp(CO)(NCMe), in the gas", "Ions by the loss of L from IrCp(CO)L (L neutral), in the gas"], "method": {"program": "PySCF 2.15.1, with density fitting. Our own code converges most of its orbitals, by direct minimisation, moves the atoms, and does some of its sums in a faster order.", "structures": "Relaxed in ωB97X-D3(BJ) and def2-TZVP (def2-SVP on C and H past 12 atoms), with core potentials beyond Kr, and with diffuse s and p functions for an anion. Differences of its forces gave the harmonic vibrations. Hirshfeld's charges and spins rest on spherical, spin-restricted Hartree–Fock atoms in their ground configurations, with fractional fillings.", "search": "A neutral's shapes, conformers and spins were searched with the learned potential OrbMol-v2, and then with DFT. Each ion was relaxed in its likely spins, first in def2-SVP, from the neutral's structure, from forms that the potential proposed and, with up to 8 atoms, from stretched and bent ones. It's the lowest form that any start reached, even if its bonds changed. Other isomers weren't searched for, and may lie lower. Anions were also given a start with an acetonitrile bound side-on. For IrCp(CO)(NCMe) and IrCp(NCMe) the neutral was also given a start with its acetonitrile side-on, and the ions started from an earlier search's forms too. For IrCp(CO)(NCMe), a low form with other bonds that the search had passed over was then tried in ωB97M-V. DFT then also relaxed IrCp(CO)(NCMe)⁻, Ir(CO)(NCMe)⁻ and IrCp(NCMe)⁻ from the potential's forms with an acetonitrile split into CH3 and CN on the metal. DFT then also relaxed IrCp(CO)(NCMe)⁻ from the potential's forms with CN on the metal, and the acetonitrile's CH3 on a CO. No neutral had such a start, so an affinity to one of those forms includes the energy of its change of bonds. Whatever its spin, such a further form is given only if, with the shared terms, it's over 0.05 eV below the first in ωB97M-V, and below it in another functional too.", "energies": "Differences of single points on those structures, with all electrons and scalar relativity (X2C), in x2c-TZVPPall with diffuse s, p and d functions (on H, x2c-TZVPall with a diffuse s). Each electronic state is the lowest found in ωB97X-D3(BJ), and the other methods start from it. Open shells are unrestricted, and so is a singlet where that was found to lower it. The main method is ωB97M-V, whose VV10 term is added after convergence, and B2GP-PLYP is a double hybrid. Each species has the spin that is lowest in ωB97M-V, unless all three other functionals put another lower. PBE0, and r²SCAN more so, tend to spread a hole or an extra electron too widely, which makes such ions too stable. An anion counts only if it holds its electron, in ωB97M-V and at its own structure, since the energy of one that doesn't depends on the basis.", "shared_terms": "Every method's value includes the same spin–orbit shift, from two-component X2C with Boettger's screening, in a split-valence basis, with 30% exact and 70% non-collinear Slater exchange, whose spin part is scaled where a transition metal's spin would otherwise change. In tests that scaling itself lowered a state by up to 0.14 eV (2% of an ionisation energy), and which states had it isn't recorded. The shift can also miss much of a degenerate level's lowering, which matters most in small radicals of heavy metals. Adiabatic values and thresholds are for 0 K, with the same unscaled zero-point energies. Vertical ones have none. An affinity is positive where the anion lies below the neutral.", "neutrals_whose_search_was_refined_in_PBE0-D3(BJ)_in_dft": ["IrCp(CO)(NCMe)", "Cp", "IrCp(NCMe)", "CO", "IrCp(CO)", "MeCN"]}, "checks_against_measurements": ["On 24 measured vertical ionisation energies of transition metals' compounds (d⁰ and d¹⁰ halides and oxides, metallocenes and two carbonyls), ωB97M-V is off by a mean of 0.22 eV (2.3%), which passes the limit of 5% that was set beforehand, as do its trends. It had no case like this one, so this counts as unchecked.", "On 23 measured adiabatic ionisation energies of transition metals' compounds (small oxides, carbonyls, Cp compounds and three monofluorides), ωB97M-V is off by a mean of 0.22 eV (2.9%), which passes the limit of 5% that was set beforehand, as do its trends. It had no case like this one, so this counts as unchecked.", "On 36 measured adiabatic electron affinities of transition metals' compounds (mostly oxides and carbonyls, with only two halides), ωB97M-V is off by a mean of 0.20 eV (9.8%), which passes the limit of 12% that was set beforehand, as do its trends. It had no case like this one, so this counts as unchecked.", "On 14 measured vertical detachment energies (two thirds of them of metal halides' closed-shell anions), ωB97M-V is off by a mean of 0.13 eV (2.7%), but that is too few to judge. It gave no value for 1 more. Its mean signed error is -2.0%, and its largest is 0.22 eV. Its differences between related molecules are 17% off, and 5 of the 5 that are clearly not zero have the right sign. The other methods' mean errors are PBE0-D3(BJ) 11.1% on 14, r²SCAN-D4 15.0% on 14, B2GP-PLYP-D3(BJ) 5.4% on 14, CCSD(T) 1.2% on 14.", "On 16 measured thresholds of dissociative ionisation (of halomethanes, three hydrides and three carbonyls), ωB97M-V is off by a mean of 0.25 eV (2.1%), which passes the limit of 3% that was set beforehand, as do its trends. It had no case like this one, so this counts as unchecked.", "Vertical affinities and the other thresholds have no check of their own."], "check_of_the_search": "120 of these molecules, of up to 25 atoms, were drawn at random and calculated again from other starts, with twice the search. Of 63 main-group ones, 59 kept their ionisation energies and adiabatic affinity within 0.05 eV (about 0.5% of an ionisation energy), and in 1 a value changed by over 0.2 eV or only one search found the ion. Of 57 with a transition metal, 54 kept their ionisation energies and adiabatic affinity within 0.05 eV (about 0.5% of an ionisation energy), and in none a value changed by over 0.2 eV or only one search found the ion.", "check_in_a_second_code": "Psi4 1.11 repeated ωB97M-V's single points for 56 small molecules drawn at random, from its own first guess and with no search for the electronic state. Of 99 adiabatic ionisation energies and affinities, 88 agree within 0.02 eV (about 0.2% of an ionisation energy, or 1% of an affinity), and 9 differ by over 0.1 eV. In 8 of those Psi4's total energies are the higher, as they would be if it stopped in a higher state. The median difference is 0.3 meV. ", "doubts": ["Some of these results are doubtful; see the notes after them."], "ionisation": {"vertical_ionisation_energy": {"eV": {"ωB97M-V": 7.44, "PBE0-D3(BJ)": 7.4, "r²SCAN-D4": 7.36, "B2GP-PLYP-D3(BJ)": 7.49}, "agreement": "They agree on its sign, and span 0.13 eV (2% of ωB97M-V's).", "of_which_eV": {"spin–orbit": -0.03}}, "adiabatic_ionisation_energy": {"the_ion_is": "rearranged", "eV": {"ωB97M-V": 6.1, "PBE0-D3(BJ)": 6.2, "r²SCAN-D4": 6.28, "B2GP-PLYP-D3(BJ)": 6.28}, "agreement": "They agree on its sign, and span 0.18 eV (3% of ωB97M-V's).", "of_which_eV": {"zero-point": 0.0, "spin–orbit": 0.0}}, "the_ion's_relaxation_from_the_neutral's_structure_in_ωB97M-V_eV": -1.37, "the_orbital_that_is_emptied_in_ωB97M-V": {"percent_on": {"C 2p": 48, "Ir 5d": 26, "N 2p": 14, "O 2p": 6}, "rms_radius_Å": 2.2, "without_that_electron_it_is_a": "doublet"}, "notes": ["IrCp(CO)(NCMe)⁺ has 1 stretched or broken Ir–C bond (3.18 Å).", "A spectrum is unlikely to show the adiabatic value, since that form is so unlike the neutral, and a barrier may lie between them."]}, "attachment": {"adiabatic_electron_affinity": {"the_ion_is": "rearranged", "eV": {"ωB97M-V": 1.26, "PBE0-D3(BJ)": 1.11, "r²SCAN-D4": 1.13, "B2GP-PLYP-D3(BJ)": 0.93}, "agreement": "They agree on its sign, and span 0.33 eV (26% of ωB97M-V's).", "of_which_eV": {"zero-point": 0.09, "spin–orbit": 0.02}}, "anion's_vertical_detachment_energy": {"the_ion_is": "rearranged", "eV": {"ωB97M-V": 2.66, "PBE0-D3(BJ)": 2.6, "r²SCAN-D4": 2.59, "B2GP-PLYP-D3(BJ)": 2.52}, "agreement": "They agree on its sign, and span 0.14 eV (5% of ωB97M-V's).", "of_which_eV": {"spin–orbit": -0.07}}, "the_extra_electron's_orbital_in_the_relaxed_anion_in_ωB97M-V": {"percent_on": {"Ir 5d": 48, "C 2p": 37, "N 2p": 6}, "rms_radius_Å": 2.0, "without_that_electron_it_is_a": "singlet"}, "notes": ["At the neutral's structure, IrCp(CO)(NCMe)⁻ isn't bound in these calculations, so no vertical affinity is given.", "IrCp(CO)(NCMe)⁻ has 1 stretched or broken Ir–N bond (3.16 Å), 1 stretched or broken C–C bond (3.12 Å) and 1 new C–C contact at a bonding distance (1.53 Å).", "A spectrum is unlikely to show the adiabatic value, since that form is so unlike the neutral, and a barrier may lie between them.", "In ωB97M-V a doublet form of IrCp(CO)(NCMe)⁻ with no acetonitrile split lies 0.77 eV higher at 0 K, and gives an affinity of 0.49 eV.", "With its dipole of 3.8 D in ωB97M-V, the neutral may hold an electron very weakly at its own structure, farther out than these bases reach."]}, "breaking": {"a_threshold_is": "The least energy that an electron has to bring, for two parts at rest in their lowest forms. An ion can appear later than that, since no barrier or rate of breaking is calculated, and attachment happens only at the molecule's resonances, which aren't calculated either. A negative threshold means that the step gives out energy. To break a bond into neutrals or an ion pair, an electron usually has to excite the molecule first, which can take several eV more than the energy given. Only the breaks that are listed were calculated, and another, such as one within a ligand or the loss of H2 or HX, may need less.", "breaks": [{"parts": [{"species": "Ir(CO)(NCMe)", "name": "(acetonitrile)(carbonyl)iridium", "spins": {"Ir(CO)(NCMe)": "doublet", "Ir(CO)(NCMe)⁺": "triplet", "Ir(CO)(NCMe)⁻": "singlet"}, "in_ωB97M-V_eV": {"adiabatic ionisation energy": 7.09, "adiabatic electron affinity, to Ir(CO)(NCMe)⁻ (rearranged)": 2.43}, "notes": ["Ir(CO)(NCMe)⁻ has 1 stretched or broken Ir–N bond (3.25 Å), 1 stretched or broken C–C bond (2.99 Å) and 2 new Ir–C contacts at a bonding distance (2.02, 2.09 Å).", "In ωB97M-V a singlet form of Ir(CO)(NCMe)⁻ with no acetonitrile split lies 1.06 eV higher at 0 K, and gives an affinity of 1.37 eV. In the search's def2-SVP, the lowest form with the neutral's bonds is a triplet 2.2 eV above the lowest of all, and may not be a minimum."]}, {"species": "Cp", "name": "cyclopentadienyl radical", "spins": {"Cp": "doublet", "Cp⁺": "triplet", "Cp⁻": "singlet"}, "in_ωB97M-V_eV": {"adiabatic ionisation energy": 8.32, "adiabatic electron affinity": 1.78}}], "thresholds": [{"bond dissociation energy at 0 K": "IrCp(CO)(NCMe) → Ir(CO)(NCMe) + Cp", "eV": {"ωB97M-V": 3.2, "PBE0-D3(BJ)": 3.28, "r²SCAN-D4": 3.23, "B2GP-PLYP-D3(BJ)": 3.44}, "agreement": "They agree on its sign, and span 0.24 eV (7% of ωB97M-V's).", "of_which_eV": {"zero-point": -0.19, "spin–orbit": -0.2}}, {"dissociative ionisation": "e⁻ + IrCp(CO)(NCMe) → Ir(CO)(NCMe)⁺ + Cp + 2 e⁻", "eV": {"ωB97M-V": 10.3, "PBE0-D3(BJ)": 10.5, "r²SCAN-D4": 10.6, "B2GP-PLYP-D3(BJ)": 10.89}, "agreement": "They agree on its sign, and span 0.59 eV (6% of ωB97M-V's).", "of_which_eV": {"zero-point": -0.19, "spin–orbit": -0.24}, "dissociation_energy_of_IrCp(CO)(NCMe)⁺_into_these_in_ωB97M-V_eV": 4.2}, {"dissociative ionisation": "e⁻ + IrCp(CO)(NCMe) → Ir(CO)(NCMe) + Cp⁺ + 2 e⁻", "eV": {"ωB97M-V": 11.52, "PBE0-D3(BJ)": 11.53, "r²SCAN-D4": 11.43, "B2GP-PLYP-D3(BJ)": 11.63}, "agreement": "They agree on its sign, and span 0.20 eV (2% of ωB97M-V's).", "of_which_eV": {"zero-point": -0.11, "spin–orbit": -0.2}, "dissociation_energy_of_IrCp(CO)(NCMe)⁺_into_these_in_ωB97M-V_eV": 5.42}, {"dissociative attachment": "e⁻ + IrCp(CO)(NCMe) → Ir(CO)(NCMe)⁻ (rearranged) + Cp", "eV": {"ωB97M-V": 0.77, "PBE0-D3(BJ)": 0.88, "r²SCAN-D4": 0.67, "B2GP-PLYP-D3(BJ)": 0.81}, "agreement": "They agree on its sign, and span 0.21 eV (27% of ωB97M-V's).", "of_which_eV": {"zero-point": -0.28, "spin–orbit": 0.06}, "dissociation_energy_of_IrCp(CO)(NCMe)⁻_into_these_in_ωB97M-V_eV": 2.03}, {"dissociative attachment": "e⁻ + IrCp(CO)(NCMe) → Ir(CO)(NCMe) + Cp⁻", "eV": {"ωB97M-V": 1.42, "PBE0-D3(BJ)": 1.55, "r²SCAN-D4": 1.54, "B2GP-PLYP-D3(BJ)": 1.61}, "agreement": "They agree on its sign, and span 0.19 eV (13% of ωB97M-V's).", "of_which_eV": {"zero-point": -0.19, "spin–orbit": -0.2}, "dissociation_energy_of_IrCp(CO)(NCMe)⁻_into_these_in_ωB97M-V_eV": 2.68}, {"ion pair": "e⁻ + IrCp(CO)(NCMe) → Ir(CO)(NCMe)⁺ + Cp⁻ + e⁻", "eV": {"ωB97M-V": 8.52, "PBE0-D3(BJ)": 8.77, "r²SCAN-D4": 8.92, "B2GP-PLYP-D3(BJ)": 9.05}, "agreement": "They agree on its sign, and span 0.53 eV (6% of ωB97M-V's).", "of_which_eV": {"zero-point": -0.18, "spin–orbit": -0.24}}]}, {"parts": [{"species": "IrCp(NCMe)", "name": "(acetonitrile)(cyclopentadienyl)iridium", "spins": {"IrCp(NCMe)": "singlet", "IrCp(NCMe)⁺": "doublet", "IrCp(NCMe)⁻": "doublet"}, "in_ωB97M-V_eV": {"adiabatic ionisation energy, to IrCp(NCMe)⁺ (rearranged)": 6.78, "adiabatic electron affinity, to IrCp(NCMe)⁻ (rearranged)": 2.08}, "notes": ["IrCp(NCMe) has 1 further Ir–C contact at a bonding distance (1.93 Å).", "IrCp(NCMe)⁺ has 1 stretched or broken Ir–C bond (3.16 Å).", "In the search's def2-SVP, the lowest form with the neutral's bonds is a doublet 0.4 eV higher, which may not be a minimum.", "IrCp(NCMe)⁻ has 1 stretched or broken Ir–N bond (3.16 Å), 1 stretched or broken C–C bond (2.85 Å) and 1 new Ir–C contact at a bonding distance (2.08 Å).", "In ωB97M-V a doublet form of IrCp(NCMe)⁻ with no acetonitrile split lies 1.47 eV higher at 0 K, and gives an affinity of 0.61 eV."]}, {"species": "CO", "name": "carbon monoxide", "spins": {"CO": "singlet", "CO⁺": "doublet"}, "in_ωB97M-V_eV": {"adiabatic ionisation energy": 14.21}, "notes": ["No form of CO⁻ was found that holds its electron and lies less than 1 eV above CO, in ωB97X-D3(BJ) and without zero-point energy."]}], "thresholds": [{"bond dissociation energy at 0 K": "IrCp(CO)(NCMe) → IrCp(NCMe) + CO", "eV": {"ωB97M-V": 1.57, "PBE0-D3(BJ)": 1.86, "r²SCAN-D4": 1.98, "B2GP-PLYP-D3(BJ)": 1.86}, "agreement": "They agree on its sign, and span 0.41 eV (26% of ωB97M-V's).", "of_which_eV": {"zero-point": -0.1, "spin–orbit": -0.01}}, {"dissociative ionisation": "e⁻ + IrCp(CO)(NCMe) → IrCp(NCMe)⁺ (rearranged) + CO + 2 e⁻", "eV": {"ωB97M-V": 8.35, "PBE0-D3(BJ)": 8.73, "r²SCAN-D4": 8.96, "B2GP-PLYP-D3(BJ)": 8.8}, "agreement": "They agree on its sign, and span 0.61 eV (7% of ωB97M-V's).", "of_which_eV": {"zero-point": -0.12, "spin–orbit": -0.05}, "dissociation_energy_of_IrCp(CO)(NCMe)⁺_into_these_in_ωB97M-V_eV": 2.25}, {"dissociative ionisation": "e⁻ + IrCp(CO)(NCMe) → IrCp(NCMe) + CO⁺ + 2 e⁻", "eV": {"ωB97M-V": 15.78, "PBE0-D3(BJ)": 15.83, "r²SCAN-D4": 15.82, "B2GP-PLYP-D3(BJ)": 15.88}, "agreement": "They agree on its sign, and span 0.10 eV (1% of ωB97M-V's).", "of_which_eV": {"zero-point": -0.09, "spin–orbit": -0.01}, "dissociation_energy_of_IrCp(CO)(NCMe)⁺_into_these_in_ωB97M-V_eV": 9.68}, {"dissociative attachment": "e⁻ + IrCp(CO)(NCMe) → IrCp(NCMe)⁻ (rearranged) + CO", "eV": {"ωB97M-V": -0.51, "PBE0-D3(BJ)": 0.03, "r²SCAN-D4": 0.07, "B2GP-PLYP-D3(BJ)": -0.06}, "agreement": "They disagree on its sign, and span 0.58 eV (114% of ωB97M-V's).", "of_which_eV": {"zero-point": -0.25, "spin–orbit": -0.01}, "dissociation_energy_of_IrCp(CO)(NCMe)⁻_into_these_in_ωB97M-V_eV": 0.75}, {"ion pair": "e⁻ + IrCp(CO)(NCMe) → IrCp(NCMe)⁻ (rearranged) + CO⁺ + e⁻", "eV": {"ωB97M-V": 13.7, "PBE0-D3(BJ)": 14.01, "r²SCAN-D4": 13.91, "B2GP-PLYP-D3(BJ)": 13.96}, "agreement": "They agree on its sign, and span 0.31 eV (2% of ωB97M-V's).", "of_which_eV": {"zero-point": -0.24, "spin–orbit": -0.01}}]}, {"parts": [{"species": "IrCp(CO)", "name": "carbonyl(cyclopentadienyl)iridium", "spins": {"IrCp(CO)": "triplet", "IrCp(CO)⁺": "doublet", "IrCp(CO)⁻": "doublet"}, "in_ωB97M-V_eV": {"adiabatic ionisation energy": 6.87, "adiabatic electron affinity": 1.53}}, {"species": "MeCN", "name": "acetonitrile", "spins": {"MeCN": "singlet", "MeCN⁺": "doublet"}, "in_ωB97M-V_eV": {"adiabatic ionisation energy": 11.86}, "notes": ["No form of MeCN⁻ was found that holds its electron and lies less than 1 eV above MeCN, in ωB97X-D3(BJ) and without zero-point energy."]}], "thresholds": [{"bond dissociation energy at 0 K": "IrCp(CO)(NCMe) → IrCp(CO) + MeCN", "eV": {"ωB97M-V": 1.73, "PBE0-D3(BJ)": 1.89, "r²SCAN-D4": 1.87, "B2GP-PLYP-D3(BJ)": 2.03}, "agreement": "They agree on its sign, and span 0.30 eV (17% of ωB97M-V's).", "of_which_eV": {"zero-point": -0.08, "spin–orbit": -0.02}}, {"dissociative ionisation": "e⁻ + IrCp(CO)(NCMe) → IrCp(CO)⁺ + MeCN + 2 e⁻", "eV": {"ωB97M-V": 8.6, "PBE0-D3(BJ)": 8.82, "r²SCAN-D4": 8.95, "B2GP-PLYP-D3(BJ)": 8.92}, "agreement": "They agree on its sign, and span 0.35 eV (4% of ωB97M-V's).", "of_which_eV": {"zero-point": -0.07, "spin–orbit": -0.03}, "dissociation_energy_of_IrCp(CO)(NCMe)⁺_into_these_in_ωB97M-V_eV": 2.5}, {"dissociative ionisation": "e⁻ + IrCp(CO)(NCMe) → IrCp(CO) + MeCN⁺ + 2 e⁻", "eV": {"ωB97M-V": 13.59, "PBE0-D3(BJ)": 13.67, "r²SCAN-D4": 13.55, "B2GP-PLYP-D3(BJ)": 14.09}, "agreement": "They agree on its sign, and span 0.54 eV (4% of ωB97M-V's).", "of_which_eV": {"zero-point": -0.22, "spin–orbit": -0.02}, "dissociation_energy_of_IrCp(CO)(NCMe)⁺_into_these_in_ωB97M-V_eV": 7.49}, {"dissociative attachment": "e⁻ + IrCp(CO)(NCMe) → IrCp(CO)⁻ + MeCN", "eV": {"ωB97M-V": 0.2, "PBE0-D3(BJ)": 0.32, "r²SCAN-D4": 0.26, "B2GP-PLYP-D3(BJ)": 0.21}, "agreement": "They agree on its sign, and span 0.12 eV (60% of ωB97M-V's).", "of_which_eV": {"zero-point": -0.14, "spin–orbit": 0.0}, "dissociation_energy_of_IrCp(CO)(NCMe)⁻_into_these_in_ωB97M-V_eV": 1.45}, {"ion pair": "e⁻ + IrCp(CO)(NCMe) → IrCp(CO)⁻ + MeCN⁺ + e⁻", "eV": {"ωB97M-V": 12.06, "PBE0-D3(BJ)": 12.11, "r²SCAN-D4": 11.94, "B2GP-PLYP-D3(BJ)": 12.28}, "agreement": "They agree on its sign, and span 0.34 eV (3% of ωB97M-V's).", "of_which_eV": {"zero-point": -0.28, "spin–orbit": 0.0}}]}], "notes": ["In ωB97M-V the lowest dissociative ionisation here is e⁻ + IrCp(CO)(NCMe) → IrCp(NCMe)⁺ (rearranged) + CO + 2 e⁻, at 8.35 eV. Another is lower in r²SCAN-D4.", "Of the thresholds given, the lowest whose ion keeps its own bonds is e⁻ + IrCp(CO)(NCMe) → IrCp(CO)⁺ + MeCN + 2 e⁻, at 8.60 eV.", "In ωB97M-V the lowest dissociative attachment here is e⁻ + IrCp(CO)(NCMe) → IrCp(NCMe)⁻ (rearranged) + CO, at -0.51 eV. It's the lowest in the other methods too.", "Of the thresholds given, the lowest whose ion keeps its own bonds is e⁻ + IrCp(CO)(NCMe) → IrCp(CO)⁻ + MeCN, at 0.20 eV."]}, "structures": [{"species": "IrCp(CO)(NCMe)", "spin": "singlet", "in_ωB97X-D3(BJ)": {"parts": [{"part": "Ir", "count": 1, "Hirshfeld_charge_e": 0.13}, {"part": "Cp", "count": 1, "distances_Å": {"Ir–C": [2.179, 2.239, 2.268, 2.287, 2.305]}, "Hirshfeld_charge_e": 0.05}, {"part": "CO", "count": 1, "distances_Å": {"Ir–C": 1.841}, "Hirshfeld_charge_e": -0.06}, {"part": "NCMe", "count": 1, "distances_Å": {"Ir–N": 2.153}, "Hirshfeld_charge_e": -0.12}], "angles_degrees": {"C–Ir–Cp": [136], "C–Ir–N": [92], "Cp–Ir–N": [130]}, "zero_point_energy_eV": 3.852, "atoms_Å": "Ir 0.000 0.000 0.000; C -0.948 -1.224 1.617; C -1.045 -1.881 0.340; C 0.281 -2.269 -0.083; C 1.187 -1.769 0.881; C 0.442 -1.120 1.922; H -1.778 -0.881 2.232; H -1.972 -2.140 -0.170; H 0.534 -2.819 -0.987; H 2.274 -1.830 0.827; H 0.871 -0.654 2.809; C -0.974 0.752 -1.370; O -1.594 1.218 -2.220; C 0.462 2.990 1.364; C 0.790 1.838 0.488; N 1.610 1.400 -0.289; H -0.480 3.445 1.029; H 1.267 3.739 1.338; H 0.313 2.638 2.396"}}, {"species": "IrCp(CO)(NCMe)⁺", "spin": "doublet", "⟨S²⟩_in_ωB97M-V": 0.76, "starts_relaxed": {"by the learned potential": 36, "by DFT": 3}, "in_ωB97X-D3(BJ)": {"parts": [{"part": "Ir", "count": 1, "Hirshfeld_charge_e": 0.21, "Hirshfeld_spin": 0.54}, {"part": "Cp", "count": 1, "distances_Å": {"Ir–C": [2.173, 2.177, 2.218, 2.24, 2.24]}, "Hirshfeld_charge_e": 0.36, "Hirshfeld_spin": 0.28}, {"part": "CO", "count": 1, "distances_Å": {"Ir–C": 1.906}, "Hirshfeld_charge_e": 0.1, "Hirshfeld_spin": 0.1}, {"part": "NCMe", "count": 1, "distances_Å": {"Ir–N": 2.031}, "Hirshfeld_charge_e": 0.33, "Hirshfeld_spin": 0.07}], "angles_degrees": {"C–Ir–Cp": [131], "C–Ir–N": [94], "Cp–Ir–N": [135]}, "zero_point_energy_eV": 3.857, "atoms_Å": "Ir 0.000 0.000 0.000; C -0.926 -1.434 1.450; C -0.933 -1.959 0.119; C 0.434 -2.110 -0.311; C 1.285 -1.674 0.751; C 0.441 -1.203 1.811; H -1.802 -1.204 2.055; H -1.817 -2.238 -0.454; H 0.761 -2.519 -1.267; H 2.374 -1.657 0.736; H 0.785 -0.787 2.757; C -0.513 0.567 -1.746; O -0.831 0.835 -2.802; C 1.088 4.266 1.448; C 0.743 2.924 0.994; N 0.472 1.872 0.633; H 0.288 4.964 1.162; H 2.032 4.577 0.976; H 1.206 4.266 2.541"}}, {"species": "IrCp(CO)(NCMe)⁻", "spin": "doublet", "⟨S²⟩_in_ωB97M-V": 0.76, "starts_relaxed": {"by the learned potential": 32, "by DFT": 6}, "in_ωB97X-D3(BJ)": {"parts": [{"part": "Ir", "count": 1, "Hirshfeld_charge_e": 0.13, "Hirshfeld_spin": 0.67}, {"part": "Cp", "count": 1, "distances_Å": {"Ir–C": [2.207, 2.224, 2.262, 2.306, 2.318]}, "Hirshfeld_charge_e": -0.24, "Hirshfeld_spin": 0.2}, {"part": "CO", "count": 1, "distances_Å": {"Ir–C": 2.011}, "Hirshfeld_charge_e": -0.33, "Hirshfeld_spin": 0.04}, {"part": "NCMe", "count": 1, "distances_Å": {"Ir–N": 3.16}, "Hirshfeld_charge_e": -0.56, "Hirshfeld_spin": 0.1}], "angles_degrees": {"C–Ir–Cp": [130], "C–Ir–N": [93], "Cp–Ir–N": [135]}, "zero_point_energy_eV": 3.764, "atoms_Å": "Ir 0.000 0.000 0.000; C 1.210 -1.321 1.471; C 1.425 0.071 1.755; C 0.163 0.647 2.104; C -0.833 -0.382 2.027; C -0.171 -1.602 1.649; H 1.969 -2.031 1.145; H 2.379 0.595 1.710; H -0.022 1.693 2.344; H -1.891 -0.268 2.260; H -0.652 -2.568 1.495; C -1.090 1.533 -0.710; O -1.317 2.561 -0.070; C -1.721 1.409 -2.098; C 0.877 -0.285 -1.769; N 1.404 -0.486 -2.789; H -2.472 2.201 -2.257; H -2.171 0.412 -2.231; H -0.919 1.488 -2.850"}}], "notes_on_the_results": {"doubts": ["ωB97M-V lies 0.45 eV outside the other functionals' range for e⁻ + IrCp(CO)(NCMe) → IrCp(NCMe)⁻ (rearranged) + CO (and over 0.3 eV for 1 more threshold), so the main value is unsure. In smaller compounds of transition metals where it did so, CCSD(T) usually lay towards the others.", "The singlet of IrCp(CO) lies too close to its triplet to be sure of its spin."]}, "run_times": ["ωB97X-D3(BJ) relaxations of a neutral species, with its vibrations, and its single points in four functionals and with spin–orbit coupling, and its ions at that structure, its Hartree–Fock orbitals and its dipole in small fields, in PySCF (19 atoms): 1,534 s on 16 vCPUs (AMD EPYC).", "search over the ions' shapes, conformers and spins, with the learned potential OrbMol-v2, 6 runs (6 to 19 atoms): 21 to 148 s each on 4 vCPUs (AMD EPYC, Intel Xeon).", "ωB97X-D3(BJ) relaxations of a cation, with its vibrations, and its single points in four functionals and with spin–orbit coupling, in PySCF (19 atoms): 1,714 s on 16 vCPUs (AMD EPYC).", "ωB97X-D3(BJ) relaxations of an anion, with its vibrations, and its single points in four functionals and with spin–orbit coupling, in PySCF (19 atoms): 3,346 s on 16 vCPUs (Intel Xeon).", "ωB97X-D3(BJ) relaxations of a neutral species, with its vibrations, and its single points in four functionals and with spin–orbit coupling, and its ions at that structure, its Hartree–Fock orbitals and its dipole in small fields, in PySCF, 4 runs (9 to 19 atoms): 974 to 5,198 s each on 8 vCPUs (AMD EPYC).", "ωB97X-D3(BJ) relaxations of an anion, with its vibrations, and its single points in four functionals and with spin–orbit coupling, in PySCF, 6 runs (9 to 19 atoms): 899 to 2,803 s each on 8 vCPUs (AMD EPYC, Intel Xeon).", "search over shapes, conformers and spins, with the learned potential OrbMol-v2 (9 atoms): 23 s on 4 vCPUs (AMD EPYC).", "ωB97X-D3(BJ) relaxations of a cation, with its vibrations, and its single points in four functionals and with spin–orbit coupling, in PySCF, 3 runs (9 to 17 atoms): 597 to 2,253 s each on 8 vCPUs (AMD EPYC).", "ωB97X-D3(BJ) relaxations of an anion, with its vibrations, and its single points in four functionals and with spin–orbit coupling, in PySCF, 4 runs (9 to 10 atoms): 441 to 703 s each on 4 vCPUs (AMD EPYC).", "ωB97X-D3(BJ) relaxations of a neutral species, with its vibrations, and its single points in four functionals and with spin–orbit coupling, and its ions at that structure, its Hartree–Fock orbitals and its dipole in small fields, in PySCF, 3 runs (2 to 10 atoms): 21 to 519 s each on 4 vCPUs (AMD EPYC).", "ωB97X-D3(BJ) relaxations of a cation, with its vibrations, and its single points in four functionals and with spin–orbit coupling, in PySCF, 3 runs (2 to 10 atoms): 26 to 537 s each on 4 vCPUs (AMD EPYC).", "ωB97X-D3(BJ) relaxations of an anion, in PySCF, 2 runs (2 to 6 atoms): 14 to 135 s each on 4 vCPUs (AMD EPYC)."]}